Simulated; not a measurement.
{"material": "amorphous B₇₅N₁₈H₇ at 2.469 g/cm³", "family": "covalent amorphous films", "design": {"base": "B", "second": "N", "second_percent": 18, "third": "H", "third_percent": 7, "fourth": null, "fourth_percent": 0, "packing": 90}, "nominal_atomic_percent": {"B": 75.0, "H": 7.0, "N": 18.0}, "method": "Learned potentials (NEPs) cooled 6 melts of about 105 atoms (starting temperature 3300 to 4000 K) at 7.3 to 8.6 K/ps, at the design's density. Of several coolings of each, the amorphous one of lowest energy was annealed by the learned potential PET-MAD. The amorphous ones were 6 from NEP89. r²SCAN+rVV10 then relaxed each glass's atoms at 0 K. Springs hindered gas molecules from forming while it was hot, and where there is Si they also hinder any O from bonding to C or H. The density is an input. So fast a quench leaves far more dangling bonds than a real film has, and the composition may really crystallise or unmix. VASP then calculated the cells in r²SCAN+rVV10 at one k-point, without spin. A cell counts as relaxed if no force is over 0.15 eV/Å. A learned potential proposes how the ions follow a strain or a field, and directions in which it slides are pinned. That can leave one cell's modulus a fifth too high. The moduli are Voigt's averages, an upper bound. Neighbours are counted within 0.4 Å of the sum of their covalent radii but not across four-membered rings, and their means are over the atoms other than hydrogen. The mean bond length averages each kind of bond's median, and leaves out bonds to hydrogen. The formation energy is from the elements' crystals and molecules, whose runs had their own cutoff and k-meshes, with no correction. The electrons' responses are plain r²SCAN's. The spectrum is of independent electrons on a finer mesh, with the empty bands raised by HSE06's shift. The index is at 633 nm, from ε∞ in a finite field, with that spectrum's dispersion. A defect's absorption can pull a cell's index below √ε∞.", "check_against_measurements": {"summary": "Against measurements on deposited films, at their measured densities, this method's mean error, and its root-mean-square error in a change, were: Young's modulus 15% high and 31% (9 cases, and 4 with no value); index 31% high and 76% (10 cases, and 7 with no value); dielectric constant κ 4% low and 23% (13 cases, and 1 with no value). Over amorphous materials of all sorts, they were 1% high and 2% for 50 bond lengths, and 1% high and 13% for 53 coordination numbers. The index did no better than predicting no change. No formation energy or thermal conductivity was compared.", "properties": {"Young's modulus": {"bar": "missed, with an error in a change of 31%, against a bar of 22% and 143% for predicting no change", "least_change_taken_as_resolved": "37%"}, "dielectric constant κ": {"bar": "missed, with an error in a change of 23%, against a bar of 15% and 40% for predicting no change", "least_change_taken_as_resolved": "27%"}, "mean bond length": {"bar": "missed, with an error in a change of 2.7% among films, against a bar of 2% and 22% for predicting no change", "least_change_taken_as_resolved": "4%"}, "mean coordination number": {"bar": "missed, with an error in a change of 13% (15% among films), against a bar of 10% and 69% for predicting no change", "least_change_taken_as_resolved": "17%"}}, "failed": {"refractive index": "an error in a change of 76%, against a bar of 3.5% and 18% for predicting no change"}}, "density_g_per_cm3": {"mean": 2.469, "standard_error": 0.0, "cells": 6}, "youngs_modulus_gpa": {"mean": 369.441, "standard_error": 6.619, "cells": 6}, "mean_coordination": {"mean": 4.969, "standard_error": 0.044, "cells": 6}, "mean_bond_length_angstrom": {"mean": 1.703, "standard_error": 0.005, "cells": 6}, "formation_energy_ev_per_atom": {"mean": -0.175, "standard_error": 0.011, "cells": 6}, "pressure_gpa": {"mean": 2.971, "standard_error": 1.103, "cells": 6}, "reuss_lower_bound_on_youngs_modulus_gpa": 340.577, "neighbours": {"B": {"B": {"number": 4.409, "median_distance_angstrom": 1.773}, "H": {"number": 0.086, "median_distance_angstrom": 1.222}, "N": {"number": 0.821, "median_distance_angstrom": 1.516}}, "H": {"B": {"number": 0.932, "median_distance_angstrom": 1.222}, "N": {"number": 0.295, "median_distance_angstrom": 1.025}}, "N": {"B": {"number": 3.412, "median_distance_angstrom": 1.516}, "H": {"number": 0.114, "median_distance_angstrom": 1.025}}}, "notes_on_the_results": {"remarks": ["Cell 2 gave no response to a field. Its ε∞ was very uneven or far too large, as a level in the gap can make it, and is left out.", "Cell 3 gave no response to a field. Its ε∞ was very uneven or far too large, as a level in the gap can make it, and is left out.", "Cell 4 gave no response to a field. Its ε∞ was very uneven or far too large, as a level in the gap can make it, and is left out.", "HSE06's highest filled and lowest empty levels at Γ, which may be a defect's, lie 1.25, 0.69, 0.90, 0.71 eV apart in the cells. It puts the six levels on each side of the gap 0.58 eV further apart, on average, than r²SCAN does."]}, "run_times": ["melt and quenches on learned NEPs in LAMMPS, and an anneal on PET-MAD-S 1.6, 6 runs (104 to 108 atoms): 5,794 to 6,267 s each on 4 vCPUs (AMD EPYC).", "r²SCAN+rVV10 relaxation in VASP, 6 runs (104 to 108 atoms): 342 to 1,065 s each on 16 vCPUs (AMD EPYC, Intel Xeon).", "r²SCAN response to a field in VASP, 4 runs (104 to 108 atoms): 637 to 1,008 s each on 16 vCPUs (AMD EPYC, Intel Xeon).", "r²SCAN+rVV10 force constants in VASP, 4 runs (104 to 108 atoms): 433 to 744 s each on 16 vCPUs (AMD EPYC, Intel Xeon).", "r²SCAN+rVV10 elastic constants in VASP, 6 runs (104 to 108 atoms): 621 to 1,127 s each on 16 vCPUs (AMD EPYC).", "HSE06 levels in VASP, 4 runs (104 to 108 atoms): 39 to 69 s each on 16 vCPUs (AMD EPYC, Intel Xeon).", "r²SCAN optical spectrum in VASP, 4 runs (104 to 108 atoms): 127 to 228 s each on 16 vCPUs (Intel Xeon)."]}